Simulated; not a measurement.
{"formula": "ScZn", "space_group": "Pnma", "property": "orbital make-up of the electronic states", "method": {"name": "r²SCAN, with Löwdin's projections of the states", "program": "our DFT code", "known_error": "In our tests on 61 crystals, our DFT code and VASP agreed within 0.05 eV on a centre and 1 point on a share nine times in ten, but another choice of orbitals often changes a share by 10 to 60% of itself, and typically moves a centre by 0.1 eV, or by 0.3 for an early metal's d and 0.7 for a metal's p."}, "notes": ["Our DFT code projects the states on free atoms' orbitals, made orthogonal by Löwdin's method, and our own script averages over energy, so counts and shares are approximate.", "A shell's centre is the mean energy of the middle 80% of its filled states, over all its element's atoms, and its marks are the means around their 10% and 90% points. Its count includes its share of the bonds, so a formally empty shell has one too.", "In our tests against measurement (in arXiv:1505.05245 and arXiv:2007.11150), r²SCAN put the d states of Zn and Cd 1.6 to 3.2 eV too high.", "Energies are from the Fermi level, and states are counted down to −17 eV. A shell may have gaps between its marks, so its centre is a mean and needn't be a level. Weight in a distant band can pull a mark far out, and the centre too.", "Densities of states are of both spins, and are converged to about 5%, except beside narrow peaks and in dips. Those at the Fermi level are averaged over about 0.1 eV, so beside a steep edge they take in its tail.", "The rest of the states lies in shells that aren't named, such as most elements' outer s, or in no orbital, as between the atoms. Most metals' empty p shells aren't projected on, so their neighbours' counts and shares take in part of that weight.", "The d shell of Sc is wide enough to take in part of the neighbours' states, so its weight in the filled states and at the Fermi level can be too high."], "caution": "The crystal's structure or ground state is in some doubt; see the notes after the results.", "structure": {"cell": {"a": 10.967, "b": 4.659, "c": 5.752}, "sites": [["Sc", "4c", 0.0484, 0.25, 0.1786], ["Sc", "4c", 0.3249, 0.25, 0.9498], ["Zn", "4c", 0.098, 0.25, 0.6887], ["Zn", "4c", 0.3095, 0.25, 0.4414]], "relaxed_in": "r²SCAN", "starting_structure": "a calculated one from the Alexandria database"}, "values": {"filled_shells": {"Sc 3d": {"electrons_per_atom": 2.2, "centre_eV": -1.59, "lower_mark_eV": -4.7, "upper_mark_eV": -0.3}, "Zn 3d": {"electrons_per_atom": 9.9, "centre_eV": -7.39, "lower_mark_eV": -7.6, "upper_mark_eV": -7.1}}, "states_at_the_fermi_level_per_eV_per_atom": 0.78, "mean_states_per_eV_per_atom_in_ranges_from_the_fermi_level": {"−1.5 to 0 eV": 0.65, "−0.3 to 0 eV": 0.54, "0 to 0.3 eV": 0.97, "0 to 1.5 eV": 0.84}, "shares_at_the_fermi_level_percent": {"Sc 3d": 82, "Zn 3d": 2, "the rest": 16}, "states_at_the_fermi_level_per_eV_per_atom_of_its_element": {"Sc 3d": 1.29, "Zn 3d": 0.024}}, "ground_state": {"method": "r²SCAN", "program": "our DFT code", "energy_above_hull_meV_per_atom": 45, "magnetic_order": "ferromagnetic", "kind_of_order_is_decided_in_this_method": false}, "notes_on_the_results": {"notes": ["Within 1.5 eV of the Fermi level the density of states, per eV and atom and averaged over about 0.1 eV, is highest (1.07) at +0.25 eV. Within 1.5 eV of the Fermi level it is lowest (0.36) at −0.35 eV.", "The remaining notes are on the crystal's structure and ground state.", "The crystal lies 45 meV per atom above another structure of this formula, a measured one (COD 1527719) in space group Pm-3m.", "The magnetic order is undecided, since the lowest states are too close to rank with confidence. DFT often gives a metal weak moments that the real one lacks, so this one's may not be real."]}, "run_times": {"this_property": ["Our DFT code, r²SCAN single point with density of states (16 atoms, 192 k-points, 1,008-point k-mesh for the density of states, spin-polarised): 3.5 min on 16 vCPUs (Intel Xeon)."]}}